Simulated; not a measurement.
{"film": "amorphous In–Ga–Zn oxide (In:Ga:Zn = 1:3:6)", "defect": "an oxygen vacancy", "method": "Plane-wave PAW DFT in VASP 6.6.1, with the potentials In_d, Ga_d_GW, Zn, O and H, at 450 eV, in a periodic amorphous cell of about 72 metal atoms, made self-consistent at the one k-point (¼, ¼, ¼). Each run begins with a rough one in PBEsol, which in a charged cell gives a BRMIX warning, as it starts from neutral atoms. Every run is a single point at a structure that r²SCAN relaxed in our DFT code, in a cell that a learned potential had quenched. A defect's structure is a minimum from a search about one site. It needn't be the lowest there, nor its charge the stable one. The cell has one defect for about 100 O, and a uniform background cancels any charge. Its O are matched to the perfect film's by the least movement, which also names any vacant site, and a distance from the defect is from the nearest of that site and its H. r²SCAN and LAK are meta-GGAs, and HSE06 is a screened hybrid. A quadrupole coupling, as NMR sees it, is C_Q = eQV_zz/h, where V_zz is the largest principal value in size of the electric field gradient at the nucleus, with the atoms at rest and no spin. η is that tensor's asymmetry, from 0 to 1, and near 1 the sign of C_Q means little. Q is 2.85783 for ²H, −25.58 for ¹⁷O, 772 for ¹¹⁵In, 107 for ⁷¹Ga and 122 for ⁶⁷Zn, in mb (Pyykkö, Mol. Phys. 116, 1328, 2018), the last good to 8%. The cores are frozen, so their polarisation is left out. The atoms described are any H, any hydroxyl's O, the nearest metal to any H on metal and, where electrons are trapped, the nearby metal or pair of metals whose spheres gain most s electrons in r²SCAN. Beside an H, those must also match the metals that hold the electrons in our DFT code. If that leaves no O or no metal, the most changed one is added, which is that within 4 Å whose 1s level the defect moves most, up or down. In, Ga and Zn count as bonded to O within 2.65, 2.35 and 2.5 Å, and to H within 2.45, 2.2 and 2.25, and H to O within 1.3.", "film's_making": "The film is modelled by 8 cubic, periodic and stoichiometric cells of 154 atoms, with no surface and no hydrogen of their own. A learned potential cooled each from a melt, at 10 K/ps from 1,900 to 700 K, at no pressure. r²SCAN relaxed the cells to zero pressure, though a cube keeps a shear stress of about 1 GPa, and aged them: it put a vacancy (neutral, and +2) or a proton at each O, or a hydride beside each metal atom, relaxed, undid that and relaxed again, and kept any form that was over 0.04 eV lower with no O–O or metal–metal bond. A wider search can still find lower ones. A sputtered or ALD film isn't made so, and its structure may differ.", "known_errors": "Against PySCF's r²SCAN with all electrons in 11 small molecules, the gradients at In, Ga and Zn were on average 10 to 12% too small with the usual potentials, and 2 to 4% with semicore ones, which free the next s and p shells. With either they were about 4% too small at O, and 3% too large at H. In four cells of amorphous InGaZnO₄, semicore potentials raised In's by 10%, Ga's by 9% and Zn's by 4%. No value here is corrected for that. In five defects' cells with the usual potentials, a cutoff of 600 eV or four k-points moved an element's in r²SCAN by under 1% on average. No larger cell was tried, and no second code has repeated a film.", "lab_check": "Against seven measured couplings of Zn, Ga and O in crystalline oxides and hydroxides, r²SCAN's median miss was 20%, which misses our bar of 15%, LAK's 20% and HSE06's 18%. r²SCAN's were 20 to 26% too small at three Ga, 43% at the one Zn, and up to 17% too large at three O. With semicore potentials, which we tried afterwards, its median miss was 18%. We found none at In or H, or in a film.", "series": "Quadrupole couplings: oxygen vacancies in amorphous In–Ga–Zn oxide (In:Ga:Zn = 1:3:6)", "cell": {"name": "cell 5, site 106", "atoms_with_no_defect": "In7 Ga21 Zn42 O84", "side_Å": 12.36, "film's_density_g/cm³": 5.44}, "charge": "+2", "metals_about_the_vacant_site_in_the_perfect_film": "Ga2Zn", "atoms_within_4_Å_of_the_defect_or_described_below,_by_their_numbers_in_this_cell,_xyz_in_Å": "the vacant site: 0.00 0.00 0.00; O 124: 0.01 -1.40 0.83; Ga 21: -0.85 0.07 1.62; O 90: -0.23 0.64 -1.72; Zn 32: 1.48 0.74 -0.96; O 140: 2.29 -0.02 0.64; O 130: -1.19 1.82 1.26; Ga 19: 1.78 -1.85 0.82; O 98: -2.28 -1.12 1.74; In 6: -1.49 -2.70 0.21; Zn 34: -0.93 2.42 -1.78; O 100: 0.80 2.98 -0.81; O 88: 0.15 0.28 3.19; In 0: -0.89 -0.71 -3.06; Zn 57: 1.54 2.75 0.90; O 150: -1.43 -2.34 -1.86; O 70: 1.96 -2.73 -0.78; Zn 36: 0.43 -3.17 -2.01; O 142: 1.21 -1.65 -3.19; Ga 10: -2.89 2.31 0.84; O 78: 2.81 1.81 -1.96", "about_this_form": ["A wider search in r²SCAN has since found a lower form at this site and charge."], "nuclei": [{"nucleus": "¹⁷O of atom 88", "is": "the most changed O within 4 Å", "neighbours_(and_how_many_O_each_metal_has)": "Ga at 1.84 Å (4 O), Zn at 1.84 Å (3 O), Ga at 1.87 Å (4 O)", "from_the_defect_Å": 3.2, "in_the_perfect_film": "Ga at 1.83 Å (4 O), Ga at 1.83 Å (4 O), Zn at 1.95 Å (4 O)", "moved_from_there_Å": 0.17, "in_the_perfect_film_in_r²SCAN": {"C_Q_MHz": 5.12, "η": 0.85}, "C_Q_MHz": {"r²SCAN": 5.61, "LAK": 5.2, "HSE06": 5.81}, "η": {"r²SCAN": 0.55, "LAK": 0.56, "HSE06": 0.57}}, {"nucleus": "⁶⁷Zn of atom 57", "is": "the most changed metal within 4 Å", "neighbours": "O at 1.88, 1.93 and 1.99 Å; nearest metal Zn at 2.73 Å", "from_the_defect_Å": 3.28, "in_the_perfect_film": "O at 2.00, 2.01, 2.01 and 2.19 Å; nearest metal Zn at 2.68 Å", "moved_from_there_Å": 0.61, "in_the_perfect_film_in_r²SCAN": {"C_Q_MHz": 19.3, "η": 0.51}, "C_Q_MHz": {"r²SCAN": 39.6, "LAK": 40.2, "HSE06": 40.5}, "η": {"r²SCAN": 0.77, "LAK": 0.76, "HSE06": 0.82}}], "other_atoms_within_4_Å": {"columns": "the atom (and its neighbours), its distance from the defect in Å, C_Q in MHz in the perfect film in r²SCAN, the same here in r²SCAN, LAK and HSE06, and η here in r²SCAN", "rows": ["O 124 (InGa2, was InGaZn) 1.63 5.27 5.40 5.04 5.64 0.41", "Ga 21 (4 O) 1.83 11.7 -23.2 -23.2 -24.3 0.90", "O 90 (InZn2, was InZn3) 1.85 -2.88 4.37 4.00 4.62 0.64", "Zn 32 (4 O) 1.91 21.6 39.8 40.6 40.4 0.49", "O 140 (GaZn2) 2.38 -5.32 -4.38 -4.19 -4.51 0.82", "O 130 (Ga2, was Ga2Zn) 2.51 6.15 5.65 5.33 5.82 0.84", "Ga 19 (4 O) 2.69 20.8 -10.7 -10.8 -11.0 0.87", "O 98 (InGa2) 3.08 4.83 3.52 3.18 3.77 0.81", "In 6 (6 O) 3.09 273 342 339 357 0.27", "Zn 34 (4 O, was 5 O) 3.15 16.5 -15.3 -15.4 -15.7 0.79", "O 100 (GaZn3) 3.19 3.21 -4.53 -4.39 -4.61 0.95", "In 0 (5 O) 3.26 -138 -171 -168 -181 0.80", "O 150 (In2Zn2) 3.31 3.94 3.59 3.29 3.80 0.20", "O 70 (GaZn3) 3.44 -3.45 -2.53 -2.39 -2.66 0.70", "Zn 36 (5 O) 3.78 9.7 5.8 6.0 6.0 0.09", "O 142 (In2Zn2) 3.79 3.70 3.30 3.06 3.51 0.56", "Ga 10 (4 O) 3.79 -12.2 -15.7 -15.7 -16.4 0.79", "O 78 (InGaZn2) 3.88 2.19 1.41 1.28 1.53 0.57"]}, "run_times": ["r²SCAN ground state, with core levels and field gradients, in VASP, 2 runs (153 to 154 atoms): 407 to 549 s each on 16 vCPUs (AMD EPYC, Intel Xeon).", "LAK ground state, with core levels and field gradients, in VASP (153 atoms): 701 s on 16 vCPUs (AMD EPYC).", "HSE06 ground state, with core levels and field gradients, in VASP (153 atoms): 3,565 s on 16 vCPUs (AMD EPYC)."]}